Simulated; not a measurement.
{"film": "amorphous In–Ga–Sn oxide (In:Ga:Sn = 4:1:1)", "atoms_in_a_cell": {"In": 40, "Ga": 10, "Sn": 10, "O": 95}, "method": "Plane-wave PAW calculations in our DFT code, on periodic amorphous cells of 52 to 72 metal atoms, which a learned potential quenched and r²SCAN relaxed. The other methods are single points there, and the nuclei are at rest. DD-PBE0 has 1/ε∞ of exact exchange, and HISS is a double range-separated hybrid. DD-RSH-CAM has Thomas and Fermi's range here, counting any filled outer d shells, which isn't fitted to ε(q) as the published method's is. In the gaps that share is 0.254 and that range 1.28 Å⁻¹, while for ε∞ DD-PBE0's share is 1.11 over r²SCAN's ε∞ of the cell. The structures are from the one k-point (¼, ¼, ¼), and the levels and masses from a 2×2×2 mesh that includes Γ. Permittivities are by perturbation theory, with the field on a shifted 2×2×2 mesh in r²SCAN, and at that one k-point in DD-PBE0, which lowered a hybrid's ε∞ by 1% in a cell of InGaZnO₄. The middle of the smooth cutoff is at 540 eV, or 510 in the hybrids and 570 in TASK, and the ageing's trials were at 330.", "film's_making": "The film is modelled by 6 cubic and periodic cells of 155 atoms, with no surface and no hydrogen of their own. They're fully oxidised (In at +3, Ga at +3, Sn at +4), so no cation dopes them, and they have no carriers. A learned potential cooled each from a melt, at 30 K/ps from 1,900 to 700 K, at no pressure. Its cations began mixed at random, and cells so small can't show whether they would separate. r²SCAN relaxed the cells to zero pressure, though a cube keeps a shear stress, mostly of 1 to 2 GPa, and aged them: it put a vacancy (neutral, and +2) or a proton at each O, or a hydride beside each metal atom, relaxed, undid that and relaxed again, and kept forms that were over 0.04 eV lower with no O–O or metal–metal bond. A wider search can still find lower ones. A sputtered or ALD film isn't made so, and its structure may differ.", "definitions": "The gap is from the highest filled level to the lowest empty one. The former is a localised tail state, so it isn't a Tauc gap. An edge's zero is the electrostatic potential within 0.5 Å of the O nuclei, less the free atom's, as a mean. It depends on the PAW datasets, so only changes between films in one method mean anything. Those aren't band offsets, since the zero moves with O's neighbours, as a core level does. The mass is the mean of three at the conduction band's minimum, with no carriers. The ions' part is harmonic and at fixed strain, and one soft mode can raise it greatly, so a film's is its cells' median. A metal atom is bonded to each O within 2.65 Å for In, 2.4 Å for Ga and 2.6 Å for Sn. The number of atoms that a state is spread over is the inverse of the sum of their shares' squares. Bragg strength is the mean of the three largest |⟨exp(ik·r)⟩|², and crystal-like atoms are counted by Steinhardt's q₆, each for the more ordered of the cations and the anions. A cell that passed 0.35 or 25% was dropped.", "known_errors": "The following tests are of the same methods in amorphous In–Ga–Zn oxides, and not in this film. In one cell of InGaZnO₄, Γ alone gave gaps within 0.05 eV (1.1%) of this mesh's in r²SCAN, TASK, HSE06, PBE0, DD-RSH-CAM and G₀W₀, and finer meshes raised r²SCAN's ε∞ by 0.4%. G₀W₀'s gap there, at Γ, was 21% wider from HSE06 than from r²SCAN. Before any ageing, eight cells of InGaZnO₄ that were three times as large had mean gaps at Γ 11 ± 4% narrower in r²SCAN and 7 ± 2% in HSE06 than eight of 168 atoms (with standard errors). So the gap isn't converged in size, probably since a larger cell holds a deeper tail state. In r²SCAN those cells were 1.3 ± 0.8% denser, and their mean bonds 0.1 to 0.2% longer. For ten cells drawn at random across the films, r²SCAN in VASP (at 600 eV, with its own PAW datasets) gave gaps at Γ 1.2 to 2.7% narrower than our DFT code's, and pressures of 0.8 to 1.1 GPa, which our DFT code's stiffnesses turn into 0.8 to 1.2% more volume. With harder datasets, at 750 eV and Γ alone, one of them had −0.6 GPa.", "lab_check": "Measured amorphous oxides with Sn, Si or Mg were compared with the nearest of our films, or with a mean of two. Films with W, Al, Hf or any other added cation weren't checked, nor were any masses, edges or permittivities. Four densities, of In–Si and In–Sn oxides, were 7.2% off in r²SCAN (root mean square), and their changes by 60% of the measured ones, which misses our bars of 5 and 50%. In–Si's three were 5 to 9% too high and In–Sn's 4% too low, but they were measured in different ways. With no bar set, ours were 16 and 21% denser than an ALD Sn–Zn oxide and SnO₂ from solution. The peaks of nine In–O, Sn–O and Zn–O bond lengths were 0.8% off (root mean square), within our bar of 2%. Against six measured gaps of oxides with Sn or Mg, HSE06's were 17 to 45% too narrow (31% on average), which misses our bar of 15%, r²SCAN's 63% and TASK's 36%, while DD-RSH-CAM's were on average 18% too wide. HISS's and DD-PBE0's were 12 and 15% off, either way (root mean squares). No method gave the changes from film to film better than guessing none, though the papers' ways of reading a gap differ by about as much as their films do. A measured gap is an extrapolated onset, which leaves out the tail states that set these.", "cell": 2, "structure_in_r²SCAN": {"cube's_side_Å": 12.7366, "positions_Å": ["In 10.311 6.910 12.104", "In 0.517 5.089 0.767", "In 11.338 0.489 9.459", "In 3.691 10.121 12.615", "In 12.038 2.533 6.689", "In 4.205 7.168 6.443", "In 0.953 11.414 0.970", "In 7.321 12.213 8.874", "In 8.753 5.122 3.422", "In 6.059 6.275 9.390", "In 4.472 6.719 12.362", "In 10.187 3.673 1.017", "In 7.132 2.934 8.373", "In 6.792 1.016 5.132", "In 2.235 3.167 5.734", "In 11.384 7.430 2.258", "In 2.950 4.699 8.357", "In 8.535 11.097 5.356", "In 11.249 12.519 4.676", "In 7.599 4.743 12.100", "In 11.900 4.708 4.248", "In 1.184 11.269 10.117", "In 6.527 2.847 1.716", "In 0.543 10.024 3.908", "In 11.123 10.158 11.810", "In 10.510 7.710 5.453", "In 7.452 8.120 1.379", "In 3.676 3.595 11.851", "In 10.154 10.194 2.282", "In 6.867 8.556 4.618", "In 1.128 8.194 0.010", "In 0.147 1.993 11.871", "In 1.745 1.927 8.920", "In 4.972 9.895 9.470", "In 0.257 2.267 2.653", "In 7.891 8.739 7.531", "In 8.505 1.413 11.710", "In 3.285 3.973 2.306", "In 11.306 10.414 7.916", "In 3.379 0.911 0.847", "Ga 2.442 9.528 7.751", "Ga 9.428 1.088 7.182", "Ga 5.411 3.489 4.693", "Ga 1.758 6.933 3.484", "Ga 6.716 11.343 12.185", "Ga 6.944 5.622 6.309", "Ga 9.518 4.518 6.795", "Ga 3.308 9.874 2.997", "Ga 0.143 5.602 10.248", "Ga 10.845 0.313 1.174", "Sn 10.341 3.485 10.047", "Sn 10.204 6.930 8.582", "Sn 4.579 1.045 7.515", "Sn 4.843 10.806 6.216", "Sn 3.170 0.391 3.966", "Sn 0.852 6.452 6.797", "Sn 7.754 8.565 10.843", "Sn 1.385 12.206 6.761", "Sn 5.984 11.321 2.639", "Sn 5.254 6.332 3.234", "O 11.549 8.790 3.948", "O 2.789 10.810 6.377", "O 4.497 2.669 0.907", "O 0.745 6.984 1.922", "O 8.208 4.698 5.371", "O 6.527 7.382 6.630", "O 6.011 1.319 8.912", "O 10.445 3.758 3.103", "O 10.455 6.321 3.879", "O 2.827 10.062 9.510", "O 5.875 2.462 6.327", "O 9.518 8.320 1.718", "O 0.003 0.601 7.627", "O 7.290 6.782 3.381", "O 10.563 1.371 5.763", "O 11.258 4.468 6.218", "O 3.130 8.204 11.968", "O 0.325 2.964 4.743", "O 2.513 5.305 6.333", "O 8.351 2.894 10.118", "O 2.131 1.377 2.502", "O 7.878 0.078 6.648", "O 5.123 10.903 11.301", "O 1.149 5.893 8.742", "O 0.715 10.556 8.017", "O 0.156 11.443 5.345", "O 5.375 4.412 2.726", "O 8.811 8.928 5.469", "O 7.230 9.971 9.241", "O 8.143 4.430 1.521", "O 8.711 2.813 7.096", "O 0.502 6.321 4.761", "O 12.344 3.849 10.550", "O 10.717 1.696 11.109", "O 6.750 10.119 6.175", "O 2.688 11.990 12.616", "O 6.818 4.913 8.026", "O 7.640 12.405 10.991", "O 6.626 12.247 0.992", "O 3.198 5.156 0.385", "O 5.406 5.262 5.275", "O 4.703 10.526 4.215", "O 2.083 9.605 1.330", "O 6.745 2.517 3.733", "O 4.438 9.150 7.479", "O 5.729 8.021 10.546", "O 9.733 11.526 3.711", "O 8.064 6.889 12.242", "O 11.128 5.738 0.964", "O 11.745 8.370 0.207", "O 0.868 6.221 11.817", "O 3.263 5.960 3.215", "O 10.166 11.401 0.513", "O 10.335 11.383 6.439", "O 2.850 3.455 9.993", "O 4.666 10.059 1.711", "O 2.227 11.426 3.282", "O 0.565 10.234 11.819", "O 0.700 0.650 10.254", "O 5.593 5.189 11.254", "O 3.526 2.756 7.468", "O 9.273 6.535 6.818", "O 11.579 0.791 2.848", "O 5.319 11.727 8.026", "O 9.705 4.568 11.741", "O 3.695 2.844 4.239", "O 8.100 7.254 9.284", "O 2.029 0.928 5.495", "O 9.732 8.780 11.094", "O 7.220 9.654 2.848", "O 2.150 2.267 12.432", "O 12.499 0.286 0.312", "O 12.246 3.156 0.766", "O 2.780 0.241 8.206", "O 1.197 4.206 2.530", "O 7.026 2.736 12.472", "O 11.357 6.715 10.205", "O 2.153 7.956 6.852", "O 9.552 1.602 0.815", "O 7.325 9.600 12.500", "O 11.843 7.373 7.148", "O 12.237 10.714 2.257", "O 7.124 12.094 4.063", "O 4.859 7.843 4.511", "O 4.611 0.228 2.612", "O 9.948 4.911 8.671", "O 9.348 0.113 8.769", "O 11.583 11.165 9.903", "O 10.929 2.307 8.479", "O 4.285 6.264 8.348", "O 5.556 7.130 1.347", "O 9.928 8.909 8.175", "O 1.028 3.310 7.553", "O 2.161 8.687 3.929", "O 4.675 0.123 5.644"], "greatest_shear_stress_from_being_held_cubic_GPa": 1.4}, "network_in_r²SCAN": {"percent_of_atoms_by_their_number_of_bonds": {"In": {"4": 2, "5": 50, "6": 45, "7": 2}, "Ga": {"4": 50, "5": 50}, "Sn": {"5": 10, "6": 90}, "O": {"2": 1, "3": 58, "4": 41}}, "bonds'_quartiles_Å": {"In–O": [2.104, 2.157, 2.236], "Ga–O": [1.858, 1.88, 1.912], "Sn–O": [2.019, 2.062, 2.12]}, "percent_of_linked_polyhedra_that_share": {"a corner": 71, "an edge": 28, "a face": 1}, "radius_of_a_cell's_widest_void_to_the_nuclei_Å": 2.8, "Bragg_strength": 0.23, "percent_of_crystal-like_atoms": 3, "mean_Bader_charges_e": {"In": 1.94, "Ga": 1.95, "Sn": 2.54, "O": -1.29}}, "edge_states_in_HSE06": {"highest_filled": {"atoms_that_it_is_spread_over": 8, "percent_on": {"In": 4, "Ga": 0, "Sn": 0, "O": 95}}, "lowest_empty": {"atoms_that_it_is_spread_over": 131, "percent_on": {"In": 36, "Ga": 4, "Sn": 7, "O": 53}}}, "warnings_on_these_values": ["permittivities: soft_polar_mode", "DD-PBE0's ε∞: coarse_field_mesh"], "values": {"gap, in eV": {"r²SCAN": 1.25, "TASK": 2.19, "HSE06": 2.23, "HISS": 3.17, "DD-PBE0": 2.96, "DD-RSH-CAM": 3.67}, "valence edge against a reference at the O atoms, in eV": {"r²SCAN": -10.42, "TASK": -10.97, "HSE06": -11.15, "HISS": -12.21, "DD-PBE0": -11.59, "DD-RSH-CAM": -12.33}, "conduction edge against a reference at the O atoms, in eV": {"r²SCAN": -9.18, "TASK": -8.79, "HSE06": -8.93, "HISS": -9.04, "DD-PBE0": -8.63, "DD-RSH-CAM": -8.66}, "electron's effective mass, in m₀": {"r²SCAN": 0.219, "TASK": 0.269, "HSE06": 0.239}, "optical permittivity ε∞": {"r²SCAN": 4.26, "DD-PBE0": 3.83}, "ions' part of the static permittivity": {"r²SCAN": 11.8}, "density, in g/cm³": {"r²SCAN": 6.43}, "mean In–O bond, in Å": {"r²SCAN": 2.182}, "mean Ga–O bond, in Å": {"r²SCAN": 1.909}, "mean Sn–O bond, in Å": {"r²SCAN": 2.088}, "mean number of bonds of In": {"r²SCAN": 5.47}, "mean number of bonds of Ga": {"r²SCAN": 4.5}, "mean number of bonds of Sn": {"r²SCAN": 5.9}, "mean number of bonds of O": {"r²SCAN": 3.4}}, "ageing_in_r²SCAN": {"trials": 345, "distinct_lower_forms_found,_summed_over_their_rounds": 0, "lower_forms_taken": 0, "each_cell's_fall_in_energy_eV": [0.0], "like_trials_afterwards_at_random_sites": 24, "falls_of_over_0.04_eV_in_those": []}, "note_on_the_runs": "A run of the ageing, or of its test, holds up to about 50 relaxations, of which only the longest gives the steps and atoms below. A figure in a warning there is one run's.", "run_times": ["anneals by molecular dynamics, and relaxations with a learned potential, and not DFT, 3 runs (155 atoms): 84 to 884 s each on one shared H100.", "r²SCAN relaxation of the atoms and the volume, in our DFT code (155 atoms): 66 s on 16 vCPUs (Intel Xeon).", "rough r²SCAN relaxations that age the cell, in our DFT code, 115 runs (154 to 156 atoms): 192 to 1,642 s each on 8 vCPUs (AMD EPYC, Intel Xeon).", "permittivities by perturbation theory, in r²SCAN and then DD-PBE0, in our DFT code (155 atoms): 94 s on one H100.", "single points in r²SCAN, TASK, HSE06, HISS, DD-PBE0, DD-RSH-CAM, with the search for lower states, in our DFT code (155 atoms): 182 s on one H100.", "effective masses by perturbation theory, in r²SCAN, TASK and HSE06, in our DFT code (155 atoms): 22 s on one H100.", "r²SCAN relaxations that test the cell's ageing, in our DFT code (156 atoms): 2,619 s on 16 vCPUs (Intel Xeon)."]}